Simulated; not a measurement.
{"formula": "K2AuBr7", "space_group": "I4/mmm", "property": "orbital make-up of the electronic states", "method": {"name": "r²SCAN+rVV10, with Löwdin's projections of the states", "program": "our DFT code", "known_error": "In our tests on 61 crystals, our DFT code and VASP agreed within 0.05 eV on a centre and 1 point on a share nine times in ten, but another choice of orbitals often changes a share by 10 to 60% of itself, and typically moves a centre by 0.1 eV, or by 0.3 for an early metal's d and 0.7 for a metal's p."}, "notes": ["Our DFT code projects the states on free atoms' orbitals, made orthogonal by Löwdin's method, and our own script averages over energy, so counts and shares are approximate.", "A shell's centre is the mean energy of the middle 80% of its filled states, over all its element's atoms, and its marks are the means around their 10% and 90% points. Its count includes its share of the bonds, so a formally empty shell has one too.", "Energies are from the valence-band top, and states are counted down to −12 eV, or −17 for K 3p and Br 4p. A shell may have gaps between its marks, so its centre is a mean and needn't be a level. Weight in a distant band can pull a mark far out, and the centre too.", "The shares of the highest filled and the lowest empty state are means over any states that are degenerate with them. Those within 0.3 eV can differ, since a flatter band nearby can outweigh that state.", "The rest of the states lies in shells that aren't named, such as most elements' outer s, or in no orbital, as between the atoms. Most metals' empty p shells aren't projected on, so their neighbours' counts and shares take in part of that weight.", "These states are calculated without spin–orbit coupling, which would split Au 5d and Br 4p.", "The remaining notes are on the crystal's structure and ground state.", "In our tests on compounds of Rh, Ir, Pd, Pt or Au with oxygen or a halogen, the gap in r²SCAN+rVV10 was typically 30 to 50% narrower than HSE06's, which may itself be too wide."], "structure": {"cell": {"a": 7.899, "c": 11.1}, "sites": [["K", "4d", 0, 0.5, 0.25], ["Au", "2a", 0, 0, 0], ["Br", "2b", 0, 0, 0.5], ["Br", "4e", 0, 0, 0.2705], ["Br", "8h", 0.2204, 0.2204, 0]], "relaxed_in": "r²SCAN+rVV10", "starting_structure": "a calculated one from the Alexandria database"}, "values": {"filled_shells": {"K 3p": {"electrons_per_atom": 6.0, "centre_eV": -13.18, "lower_mark_eV": -13.2, "upper_mark_eV": -13.1}, "Au 5d": {"electrons_per_atom": 9.2, "centre_eV": -3.95, "lower_mark_eV": -5.4, "upper_mark_eV": -1.3}, "Br 4p": {"electrons_per_atom": 5.3, "centre_eV": -1.85, "lower_mark_eV": -4.7, "upper_mark_eV": -0.5}}, "shares_within_0.3_eV_of_the_valence_band_top_percent": {"Br 4p": 90, "Au 5d": 6, "the rest": 4}, "shares_within_0.3_eV_of_the_conduction_band_bottom_percent": {"Br 4p": 70, "Au 5d": 27, "the rest": 4}, "shares_of_the_highest_filled_state_percent": {"Br 4p": 74, "Au 5d": 18, "the rest": 8}, "shares_of_the_lowest_empty_state_percent": {"Br 4p": 66, "Au 5d": 29, "the rest": 4}}, "ground_state": {"method": "r²SCAN+rVV10", "program": "our DFT code", "energy_above_hull_meV_per_atom": 72, "magnetic_order": "none"}, "notes_on_the_results": {"notes": ["The highest energy at which K 3p holds most of the states is −13.05 eV, and the next band begins 7.45 eV above that."]}, "run_times": {"this_property": ["Our DFT code, r²SCAN+rVV10 single point with density of states (10 atoms, 5×5×5 k-mesh, 10×10×10 k-mesh for the density of states): 17 s on 16 vCPUs (Intel Xeon)."]}}